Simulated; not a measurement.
{"formula": "LiMo6Se8", "space_group": "R-3", "property": "Bader charges", "method": {"name": "r²SCAN, with Bader's analysis of the density", "program": "our DFT code", "known_error": "In our tests on over 100 crystals, our DFT code's and VASP's mean charges of an element differed by 0.01 e in the median, and by about 0.3 e at most, in perchlorates, where our DFT code's match a calculation with all the electrons."}, "notes": ["A Bader charge is not an oxidation state: in a salt it's usually smaller, and in an alloy it also counts how the atoms share the space.", "Our own script averages the atoms' charges, and gives any maximum of the density on a bond between two like atoms of a non-metal or metalloid to those atoms.", "Electrons between the atoms, as in an electride, count as an atom's unless the density has a maximum there."], "values": {"mean_charges_e": {"Li": 0.92, "Mo": 0.86, "Se": -0.76}, "mean_basin_volumes_Å3": {"Li": 4.6, "Mo": 14.0, "Se": 28.1}}, "structure": {"cell": {"a": 9.772, "c": 11.375}, "sites": [["Li", "3a", 0, 0, 0], ["Mo", "18f", 0.0162, 0.1647, 0.4018], ["Se", "6c", 0, 0, 0.2241], ["Se", "18f", 0.0099, 0.3784, 0.2525]], "relaxed_in": "r²SCAN", "starting_structure": "a calculated one from the Materials Project"}, "ground_state": {"method": "r²SCAN", "program": "our DFT code", "energy_above_hull_meV_per_atom": 25, "magnetic_order": "none"}, "run_times": {"this_property": ["Our DFT code, r²SCAN single point with Bader charges (15 atoms, 275 k-points): 20 s on 16 vCPUs (AMD EPYC)."]}}